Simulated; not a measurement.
{"formula": "PrAsSe", "space_group": "P4/nmm", "property": "surface energy and work function", "of": {"face": "(1 0 0)", "termination": "half a plane of PrAsSe, with PrAsSe at 2.01 Å beneath it as cut"}, "method": {"name": "r²SCAN on a slab", "program": "our DFT code", "known_error": "In our r²SCAN tests, work functions were 0.2 eV too low on average and up to 0.7 (37 faces of 16 crystals), and five elements' mean surface energies within 21% of measurement; compounds' are untested."}, "notes": ["The surface stress is rough: in our test on one face of a metal, it went from 0.8 to 1.9 N/m with the mesh and the thickness.", "The cut leaves half of one plane on each side, and a face that ends in a whole plane can have very different values.", "The cut breaks 10.9 Pr–Se (2.98 Å), 8.2 Pr–As (3.24 Å) and 5.4 As–As (2.85 Å) bonds per nm², for the two new faces together.", "The slab is bare and stoichiometric. A learned potential (PET-OMat) chose its cut and starting positions, from which r²SCAN relaxed it, with its middle held. A reconstruction may have been missed, and no other thickness was tried.", "The remaining notes are on the crystal's structure and ground state.", "A real form can lie above another if it is made at high pressure or temperature. DFT can also misrank two forms, as r²SCAN puts rutile above anatase, and hcp Co above bcc.", "Pr is calculated as trivalent, with its 4f electrons held in the core, so their moment and levels are left out. Its PAW file is pslibrary's, regenerated with an added f projector that was set by agreement with VASP."], "caution": "Some of these results are doubtful; see the notes after them.", "structure": {"origin_choice": 2, "cell": {"a": 4.028, "c": 9.133}, "sites": [["Pr", "2c", 0.25, 0.25, 0.2781], ["As", "2a", 0.75, 0.25, 0], ["Se", "2c", 0.25, 0.25, 0.6247]], "relaxed_in": "r²SCAN", "starting_structure": "a calculated one from the Materials Project", "slab": {"atoms": 48, "thickness_A": 16.1, "surface_cell": {"a": 8.06, "b": 9.98, "gamma": 66.2}}}, "values": {"surface_energy_J_per_m2": 0.88, "work_function_eV": 3.93, "tensile_surface_stress_averaged_over_directions_N_per_m": 0.7, "outer_atoms_move_out_from_slab_middle_A": {"Pr": -0.18, "As": -0.31, "Se": 0.22}}, "ground_state": {"method": "r²SCAN", "program": "our DFT code", "energy_above_hull_meV_per_atom": 37, "magnetic_order_without_4f_moments": "none"}, "notes_on_the_results": {"notes": ["Relaxed in a learned potential, the crystal itself gains a little by distorting, which may have lowered this surface energy by up to 0.05 J/m².", "Another cut of this face gives 0.97 J/m².", "The remaining notes are on the crystal's structure and ground state.", "The crystal lies 37 meV per atom above another structure of this formula, one built by analogy with a form of CeAsSe, in space group Pnma."]}, "run_times": {"this_property": ["The learned potential PET-OMat, first guess at the structure, which DFT may not use (6 atoms): 11 s on 4 vCPUs (AMD EPYC).", "The learned potential PET-OMat, screening and relaxations of candidate slabs, 4 runs (at most 128 atoms): from 37 s (1 face) to 2.1 min (12 faces) on 16 vCPUs (AMD EPYC), summing to 4.1 min.", "Our DFT code, r²SCAN relaxation in a fixed cell, 4 runs (cell with vacuum): from 39 s (24 atoms, 36 k-points, 6 steps) to 2.1 min (48 atoms, 20 k-points, 6 steps) on 16 vCPUs (AMD EPYC), summing to 4.4 min.", "Our DFT code, r²SCAN single point, 5 runs: from 26 s (12 atoms, 714 k-points) to 3.0 min (48 atoms, 42 k-points, cell with vacuum) on 16 vCPUs (AMD EPYC), summing to 6.1 min.", "Our DFT code, r²SCAN single point, 3 runs (6 atoms): from 42 s (1,428 k-points) to 93 s (1,440 k-points) on 4 vCPUs (AMD EPYC), summing to 3.1 min.", "Our DFT code, r²SCAN single point with band energies, 2 runs (24 atoms, 84 k-points, bands at 21 k-points, cell with vacuum): 55 to 73 s each on 16 vCPUs (AMD EPYC).", "Together these used 4.7 vCPU-hours.", "These runs were for 4 cuts of its faces together."]}}